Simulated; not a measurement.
{"material": "amorphous Al₀.₈Sn₀.₂O₁.₆ on 4H-SiC", "family": "amorphous insulators on GaN and silicon carbide", "design": {"channel": "4H-SiC", "host": "Al", "guest": "Sn", "share": 0.2, "nitrogen": 0}, "what": "one cell of amorphous Al₀.₈Sn₀.₂O₁.₆", "formula": "Al36Sn9O72", "method": "Quenched from the melt with the learned potential PET-MAD, which also gave the vibrations, and relaxed with its cell in r²SCAN (our DFT code). The gap with vibrations is from one snapshot, so its difference from the gap at rest is noisy. A gap is at Γ. It passes over one filled level for every 20 anions, and up to as many empty ones that are spread over fewer than ten atoms. Our DFT code is version 0.2.0, and VASP is version 6.6.1, in our patched build r10. PET-MAD gives forces in two ways, as the gradient of its energy and by a quicker direct prediction, which needn't agree with it. This cell was quenched with the gradient, and the glasses in the method's own check against measurements with the direct forces. The optical permittivity is from r²SCAN in VASP.", "check_against_measurements": {"summary": "Barriers for holes were compared with 18 photoemission values from three groups, mostly of simple oxides on GaN. A change of insulator within one group's values was 0.63 eV off, against 1.03 eV for predicting no change, but among the metal oxides alone it was hardly better than predicting no change. Barriers for electrons failed the same check (1.6 eV off, no better than no change), and oxynitrides, the interface's own dipole and the other properties are unchecked.", "properties": {"barrier for holes": {"bar": "missed, with an error in a change of 0.63 eV, where 0.5 was allowed and predicting no change gives 1.03", "least_change_taken_as_resolved": "0.65 eV"}}, "failed": {"barrier for electrons": "an error in a change of 1.63 eV, against a bar of 0.50 and 1.60 for predicting no change"}}, "known_limit": "Against 12 measured cases on GaN and SiC, ten of this method's conduction edges were within about 0.8 eV, as often high as low. MgO's was about 3 eV too low, and that of an oxide of Al and Ti 1.5 eV too high. So a change in the barrier for electrons between insulators was no better than predicting none.", "caveats": ["By our own rule, a cell is partly crystallised if its cations' strongest Bragg peak is over half a perfect crystal's. Glassy ones have 0.15 to 0.4 of it, and some lie between.", "The hybrid's gaps of these glasses can miss those of real films by about 2 eV either way. Silica's is 9.9 eV against a measured 8.9 (Afanas'ev and Stesmans, 2000), and MgO's barriers on GaN are 2.3 eV for holes and 0.1 for electrons, against a measured 1.2 and 2.8 (Supardan and colleagues, 2019)."], "quench_ps": 13.8, "partly_crystallised": false, "density_g_cm3": 3.891, "optical_permittivity_zz": 3.025, "gap_ev": {"r2scan": 2.866, "hse06": 3.96, "dielectric_dependent_pbe0": 5.508, "dielectric_dependent_pbe0_with_vibrations": 5.476}, "cations": {"Al": {"anions_around": 4.611, "median_bond_angstrom": 1.81}, "Sn": {"anions_around": 5.333, "median_bond_angstrom": 2.056}}, "largest_force_left_ev_angstrom": 0.028, "structure_from_learned_potential": {"lattice_angstrom": [[11.121, 0.0, 0.0], [0.0, 11.121, 0.0], [0.0, 0.0, 11.121]], "sites_fractional": [["Al", 0.2317, 0.7894, 0.8895], ["O", 0.5355, 0.5116, 0.5059], ["Al", 0.9824, 0.7482, 0.7735], ["O", 0.6717, 0.0561, 0.4431], ["O", 0.2957, 0.71, 0.4585], ["O", 0.6405, 0.9093, 0.2371], ["O", 0.3693, 0.3647, 0.5513], ["Al", 0.0106, 0.6144, 0.5343], ["O", 0.3848, 0.0027, 0.1705], ["Al", 0.2589, 0.9055, 0.1595], ["O", 0.8905, 0.3195, 0.9616], ["O", 0.4655, 0.9204, 0.4063], ["O", 0.3706, 0.5723, 0.0225], ["O", 0.705, 0.5185, 0.893], ["Al", 0.5783, 0.6668, 0.2335], ["O", 0.0104, 0.282, 0.2209], ["O", 0.9458, 0.8536, 0.209], ["O", 0.3146, 0.2506, 0.0848], ["O", 0.0847, 0.178, 0.5263], ["O", 0.8889, 0.8064, 0.649], ["O", 0.4216, 0.1955, 0.8742], ["O", 0.4345, 0.3141, 0.2867], ["O", 0.5038, 0.5238, 0.2519], ["O", 0.7441, 0.6792, 0.2484], ["O", 0.7801, 0.8364, 0.0512], ["Al", 0.5446, 0.4155, 0.3732], ["Sn", 0.7645, 0.0048, 0.9882], ["O", 0.1196, 0.1982, 0.9108], ["Al", 0.738, 0.1937, 0.7665], ["Al", 0.9975, 0.2884, 0.8456], ["Sn", 0.2568, 0.2421, 0.5117], ["O", 0.2727, 0.5526, 0.6768], ["Al", 0.4271, 0.7211, 0.0463], ["O", 0.5299, 0.1592, 0.1288], ["O", 0.8781, 0.539, 0.4765], ["O", 0.2945, 0.1338, 0.3515], ["Al", 0.2725, 0.2523, 0.9255], ["Al", 0.5791, 0.6692, 0.54], ["O", 0.6679, 0.2574, 0.9019], ["O", 0.1191, 0.5659, 0.4317], ["O", 0.907, 0.0196, 0.5429], ["Al", 0.7404, 0.3855, 0.9676], ["Al", 0.396, 0.7853, 0.3552], ["O", 0.4378, 0.752, 0.2025], ["Al", 0.8218, 0.5573, 0.3142], ["O", 0.2448, 0.8537, 0.3067], ["O", 0.2766, 0.4025, 0.8708], ["O", 0.7586, 0.0429, 0.8204], ["Al", 0.1571, 0.7238, 0.3656], ["O", 0.7402, 0.3689, 0.6808], ["Al", 0.3787, 0.1703, 0.2109], ["O", 0.0261, 0.7637, 0.4596], ["O", 0.1405, 0.9986, 0.114], ["Al", 0.9922, 0.1112, 0.6382], ["Al", 0.7389, 0.767, 0.6929], ["Al", 0.3006, 0.7002, 0.6178], ["Al", 0.2038, 0.6178, 0.0723], ["Al", 0.5133, 0.8935, 0.8525], ["Al", 0.543, 0.9985, 0.1441], ["O", 0.2126, 0.4609, 0.1365], ["O", 0.1455, 0.6496, 0.2212], ["Al", 0.4152, 0.4714, 0.8958], ["Al", 0.1595, 0.519, 0.7859], ["Al", 0.4173, 0.4986, 0.62], ["O", 0.5753, 0.9677, 0.9884], ["O", 0.1717, 0.6266, 0.9112], ["O", 0.2828, 0.1678, 0.6929], ["O", 0.0507, 0.6318, 0.6876], ["O", 0.2383, 0.9615, 0.5341], ["O", 0.2548, 0.9632, 0.8921], ["O", 0.9417, 0.0454, 0.0261], ["O", 0.763, 0.1091, 0.1389], ["O", 0.6547, 0.819, 0.5638], ["O", 0.1463, 0.3288, 0.3825], ["O", 0.7068, 0.4583, 0.3528], ["O", 0.2585, 0.7781, 0.0578], ["O", 0.5563, 0.7228, 0.3872], ["Al", 0.583, 0.1578, 0.5214], ["O", 0.5013, 0.4715, 0.7617], ["Sn", 0.3907, 0.4224, 0.1497], ["Sn", 0.0866, 0.0126, 0.9266], ["Sn", 0.2533, 0.9813, 0.7062], ["O", 0.2402, 0.7982, 0.7241], ["O", 0.6928, 0.6169, 0.6515], ["Sn", 0.7175, 0.7, 0.9507], ["Sn", 0.7723, 0.3809, 0.5029], ["O", 0.6033, 0.1704, 0.6793], ["O", 0.6152, 0.2942, 0.4593], ["O", 0.4439, 0.9834, 0.7429], ["O", 0.8029, 0.8868, 0.3887], ["O", 0.9059, 0.2055, 0.7362], ["O", 0.6422, 0.8041, 0.8186], ["O", 0.4992, 0.3875, 0.0052], ["O", 0.4527, 0.6735, 0.6327], ["O", 0.4126, 0.7826, 0.9019], ["Al", 0.8288, 0.0677, 0.4114], ["Al", 0.6299, 0.8935, 0.4164], ["O", 0.4321, 0.1214, 0.537], ["O", 0.0618, 0.8316, 0.8844], ["Sn", 0.8603, 0.2618, 0.1375], ["O", 0.0516, 0.41, 0.7754], ["Al", 0.9964, 0.993, 0.1794], ["O", 0.8662, 0.2401, 0.4351], ["Al", 0.4454, 0.143, 0.7187], ["Al", 0.0236, 0.2194, 0.3738], ["Al", 0.6591, 0.4933, 0.7405], ["Al", 0.53, 0.2305, 0.9863], ["O", 0.8454, 0.7, 0.8327], ["O", 0.7286, 0.3769, 0.1218], ["O", 0.9351, 0.5077, 0.225], ["O", 0.5851, 0.674, 0.0635], ["Al", 0.914, 0.8647, 0.5046], ["Sn", 0.0973, 0.4708, 0.2783], ["O", 0.9599, 0.0782, 0.3112], ["Al", 0.3496, 0.0154, 0.4428], ["Al", 0.7923, 0.8327, 0.2242], ["O", 0.0734, 0.0216, 0.7384]]}, "structure_after_r2scan": {"lattice_angstrom": [[11.204, -0.102, -0.196], [-0.102, 11.279, -0.154], [-0.196, -0.154, 10.784]], "sites_fractional": [["Al", 0.2283, 0.7925, 0.8881], ["O", 0.525, 0.5108, 0.5058], ["Al", 0.982, 0.7445, 0.7766], ["O", 0.6705, 0.0587, 0.4447], ["O", 0.2969, 0.7146, 0.4579], ["O", 0.636, 0.9071, 0.2407], ["O", 0.3681, 0.3552, 0.5773], ["Al", 0.0103, 0.6171, 0.53], ["O", 0.3921, 0.0032, 0.1661], ["Al", 0.2645, 0.9087, 0.1564], ["O", 0.9032, 0.3174, 0.9704], ["O", 0.4644, 0.9198, 0.4171], ["O", 0.3644, 0.5709, 0.02], ["O", 0.7208, 0.5158, 0.9011], ["Al", 0.5729, 0.6608, 0.2323], ["O", 0.9955, 0.2984, 0.2309], ["O", 0.9426, 0.8562, 0.2217], ["O", 0.313, 0.2486, 0.0731], ["O", 0.0905, 0.1862, 0.5287], ["O", 0.8912, 0.8065, 0.6496], ["O", 0.4436, 0.1971, 0.8766], ["O", 0.4209, 0.3161, 0.2919], ["O", 0.4981, 0.5197, 0.2476], ["O", 0.7384, 0.6782, 0.2482], ["O", 0.7789, 0.8331, 0.0558], ["Al", 0.5406, 0.4159, 0.3698], ["Sn", 0.7613, 0.9902, 0.9781], ["O", 0.1218, 0.197, 0.909], ["Al", 0.7422, 0.1909, 0.7656], ["Al", 0.0035, 0.2893, 0.8497], ["Sn", 0.2648, 0.2397, 0.4975], ["O", 0.2717, 0.5552, 0.6739], ["Al", 0.4245, 0.7188, 0.0413], ["O", 0.5309, 0.1656, 0.1358], ["O", 0.8809, 0.5352, 0.4725], ["O", 0.2892, 0.1289, 0.3381], ["Al", 0.2826, 0.2408, 0.8924], ["Al", 0.5766, 0.6678, 0.5446], ["O", 0.68, 0.261, 0.9028], ["O", 0.1191, 0.5704, 0.4296], ["O", 0.9165, 0.0215, 0.5384], ["Al", 0.7593, 0.3853, 0.9753], ["Al", 0.4016, 0.7826, 0.3579], ["O", 0.4353, 0.7462, 0.2023], ["Al", 0.8173, 0.5561, 0.3093], ["O", 0.2543, 0.8668, 0.3121], ["O", 0.2839, 0.3962, 0.8609], ["O", 0.7618, 0.0403, 0.8113], ["Al", 0.1577, 0.7277, 0.3656], ["O", 0.7423, 0.3712, 0.6807], ["Al", 0.3776, 0.1698, 0.2014], ["O", 0.0285, 0.7657, 0.4602], ["O", 0.1394, 0.9942, 0.1193], ["Al", 0.9996, 0.1166, 0.6389], ["Al", 0.7431, 0.7678, 0.6972], ["Al", 0.3043, 0.6998, 0.6207], ["Al", 0.2048, 0.6187, 0.0693], ["Al", 0.5116, 0.8877, 0.8477], ["Al", 0.5522, 0.0074, 0.1446], ["O", 0.2038, 0.4629, 0.1318], ["O", 0.1483, 0.6555, 0.2175], ["Al", 0.4186, 0.4682, 0.8972], ["Al", 0.1572, 0.5197, 0.7793], ["Al", 0.4155, 0.4982, 0.6244], ["O", 0.5761, 0.967, 0.9851], ["O", 0.1672, 0.6292, 0.906], ["O", 0.2864, 0.1635, 0.7224], ["O", 0.0463, 0.6282, 0.689], ["O", 0.2265, 0.976, 0.5308], ["O", 0.2546, 0.964, 0.8988], ["O", 0.9395, 0.0468, 0.0292], ["O", 0.7489, 0.093, 0.1325], ["O", 0.6532, 0.8189, 0.5704], ["O", 0.1495, 0.3348, 0.3823], ["O", 0.7007, 0.4623, 0.3527], ["O", 0.2604, 0.7789, 0.0568], ["O", 0.5539, 0.7199, 0.3898], ["Al", 0.5751, 0.1601, 0.5145], ["O", 0.5081, 0.4796, 0.7675], ["Sn", 0.3772, 0.416, 0.145], ["Sn", 0.0875, 0.0168, 0.9282], ["Sn", 0.2535, 0.9821, 0.7081], ["O", 0.2355, 0.8008, 0.7182], ["O", 0.6937, 0.6165, 0.6541], ["Sn", 0.7168, 0.6944, 0.9544], ["Sn", 0.7713, 0.3809, 0.5004], ["O", 0.605, 0.1687, 0.6761], ["O", 0.6118, 0.294, 0.4525], ["O", 0.4436, 0.9797, 0.7384], ["O", 0.7988, 0.8872, 0.3952], ["O", 0.9075, 0.2046, 0.7365], ["O", 0.6434, 0.8029, 0.8236], ["O", 0.5024, 0.3922, 0.0124], ["O", 0.4542, 0.6748, 0.6395], ["O", 0.4082, 0.7824, 0.8963], ["Al", 0.8258, 0.0693, 0.4126], ["Al", 0.6278, 0.8949, 0.4226], ["O", 0.422, 0.1251, 0.5343], ["O", 0.0629, 0.835, 0.8873], ["Sn", 0.8591, 0.2344, 0.135], ["O", 0.053, 0.4077, 0.7752], ["Al", 0.9972, 0.9886, 0.1827], ["O", 0.8655, 0.2403, 0.4437], ["Al", 0.4513, 0.139, 0.7202], ["Al", 0.02, 0.2307, 0.38], ["Al", 0.6642, 0.4926, 0.7427], ["Al", 0.5471, 0.2419, 0.9947], ["O", 0.8439, 0.7079, 0.8363], ["O", 0.734, 0.3552, 0.1282], ["O", 0.9325, 0.5268, 0.2156], ["O", 0.5793, 0.6701, 0.0579], ["Al", 0.9195, 0.8671, 0.5058], ["Sn", 0.0897, 0.473, 0.2725], ["O", 0.9493, 0.091, 0.3015], ["Al", 0.3328, 0.0014, 0.424], ["Al", 0.788, 0.8321, 0.2303], ["O", 0.0744, 0.0204, 0.737]]}, "run_times": ["r²SCAN and HSE06 on the channel's crystal in our DFT code (8 atoms): 8 s on 16 vCPUs (Intel Xeon).", "melt and quench of the insulator on the channel with PET-MAD, 10 runs (297 atoms): 1,209 to 7,583 s each on 16 vCPUs (AMD EPYC).", "r²SCAN relaxation of the stack in our DFT code, 10 runs (393 atoms): 218 to 491 s each on 16 vCPUs (AMD EPYC, Intel Xeon).", "melt, quench and vibrations of the glass with PET-MAD, on its energy's gradient, 6 runs (117 atoms): 5,423 to 5,804 s each on 4 vCPUs (AMD EPYC).", "r²SCAN relaxation of the glass in our DFT code, 6 runs (117 atoms): 84 to 351 s each on 16 vCPUs (AMD EPYC, Intel Xeon).", "levels of the glass in our DFT code, once with HSE06 and twice with dielectric-dependent PBE0, 6 runs (117 atoms): 170 to 510 s each on 16 vCPUs (AMD EPYC, Intel Xeon)."]}